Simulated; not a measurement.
{"formula": "Sr3Ag4Zn4", "space_group": "Immm", "property": "plasma frequency and Fermi velocity", "method": {"name": "r²SCAN", "program": "The DFT code and BoltzTraP2 26.3.1", "known_error": "In our tests on 28 metals, its plasma frequencies missed the measured ones by 13% in the median and were mostly too high, most of all in the magnets Fe and FeSn, at 1.7 and 2.6 times the measured."}, "notes": ["BoltzTraP2 interpolated the bands from 972 irreducible k-points. The sums over the Fermi surface are at 300 K, without spin–orbit coupling. The plasma frequency is Drude's, unscreened. All electrons are taken to have one mean free path λ, which isn't calculated. Correlations that make electrons heavier are left out."], "caution": "The crystal's structure or ground state is in some doubt; see the notes after the results.", "structure": {"cell": {"a": 4.347, "b": 4.536, "c": 26.951}, "sites": [["Sr", "2a", 0, 0, 0], ["Sr", "4j", 0.5, 0, 0.3504], ["Ag", "4i", 0, 0, 0.4482], ["Ag", "4j", 0.5, 0, 0.1966], ["Zn", "4i", 0, 0, 0.2508], ["Zn", "4j", 0.5, 0, 0.0995]], "relaxed_in": "r²SCAN", "starting_structure": "a calculated one from the Alexandria database"}, "values": {"plasma_frequency_eV": 4.68, "rms_fermi_velocity_1e5_m_per_s": 6.3, "resistivity_times_mean_free_path_1e-16_ohm_m2": 15.4, "lowest_plasma_frequency_eV": 4.45, "highest_plasma_frequency_eV": 5.1, "resistivity_times_mean_free_path_along_best_axis_1e-16_ohm_m2": 13.0, "resistivity_times_mean_free_path_along_worst_axis_1e-16_ohm_m2": 18.4}, "ground_state": {"method": "r²SCAN", "program": "dft", "energy_above_hull_meV_per_atom": 40, "magnetic_order": "none"}, "notes_on_the_results": {"notes": ["The plasma frequency is 5.10 eV along b, 4.47 along c and 4.45 along a, with a root mean square of 4.68. On their own k-mesh, these sums have 0.51 states per eV and atom at the Fermi level.", "The resistivity times λ is 13.0 × 10⁻¹⁶ Ω m² along b, 15.6 along a and 18.4 along c, with a harmonic mean of 15.4.", "The remaining notes are on the crystal's structure and ground state.", "Another structure of this formula, one from Alexandria in space group Immm too but with its atoms arranged differently, lies 6 meV per atom below the crystal."]}, "run_times": {"this_property": ["r²SCAN single point with band energies, 7 runs (11 atoms, 200 k-points): from 15 s (bands at 67 k-points) to 44 s (bands at 972 k-points) on 16 vCPUs, summing to 2.9 min.", "BoltzTraP2, band interpolation and Boltzmann transport, 4 runs (11 atoms, 11 bands): from 6 s (67 irreducible k-points) to 14 s (972 irreducible k-points) on 4 vCPUs (AMD EPYC), summing to 36 s.", "Together these used 48 vCPU-minutes."]}}